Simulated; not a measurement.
{"formula": "Sr6YGa(BO3)6", "space_group": "R-3", "property": "Seebeck coefficient against doping and temperature", "of": {"carriers": "holes"}, "method": {"name": "Boltzmann equation at a constant relaxation time, on HSE06's bands with spin–orbit coupling, as our own script fitted them to its levels and r²SCAN's", "program": "The DFT code and BoltzTraP2 26.3.1", "known_error": "In our only tests with gaps over 1 eV in r²SCAN, on three oxides and TiCoSb, whose gaps reach 2.2 eV, it fell short of all 14 measured coefficients, typically by a third."}, "notes": ["BoltzTraP2 interpolated the bands from 88 k-points that symmetry leaves distinct, and misses further points near the edges by about 3 meV.", "Each mass is that of one parabolic band with as many holes and the same conductivity or Seebeck coefficient.", "The values without an axis are for grains of all orientations side by side.", "While one sign of carrier conducts, the coefficient depends on how the relaxation time changes with energy, and not on its length. The second set of values has scattering in proportion to the density of states, which in doped crystals missed measurements by more, nearly always falling short, and sometimes had the wrong sign.", "Doping only moves the Fermi level in the static crystal's bands, which is crude at 10²¹ per cm³. Phonon drag and polarons are left out, and whether the crystal can be so doped or so heated isn't calculated.", "The remaining notes are on the crystal's structure and ground state.", "The gap in r²SCAN is typically 20 to 30% too narrow, by our tests."], "caution": "Some of these results are doubtful; see the notes after them.", "structure": {"cell": {"a": 12.189, "c": 9.134}, "sites": [["Sr", "18f", 0.0422, 0.4715, 0.305], ["Y", "3a", 0, 0, 0], ["Ga", "3b", 0, 0, 0.5], ["B", "18f", 0.057, 0.1919, 0.2419], ["O", "18f", 0.0071, 0.2629, 0.1913], ["O", "18f", 0.0323, 0.8714, 0.1511], ["O", "18f", 0.0433, 0.1563, 0.388]], "relaxed_in": "r²SCAN", "starting_structure": "a calculated one from the Materials Cloud three-dimensional crystals database, as copied in the data set Massive Atomic Diversity"}, "values": {"net_doping_per_cm3": [1e+18, 1e+19, 1e+20, 1e+21], "seebeck_coefficient_microvolt_per_K": {"300 K": [807, 609, 411, 215], "600 K": [854, 656, 457, 258], "900 K": [874, 675, 477, 277]}, "seebeck_coefficient_with_scattering_by_density_of_states_microvolt_per_K": {"300 K": [820, 621, 424, 234], "600 K": [866, 668, 469, 269], "900 K": [888, 689, 491, 291]}, "seebeck_coefficient_by_axis_microvolt_per_K": {"a": {"300 K": [815, 617, 419, 223], "600 K": [855, 656, 458, 258], "900 K": [873, 674, 476, 276]}, "c": {"300 K": [787, 589, 390, 194], "600 K": [852, 654, 456, 258], "900 K": [875, 677, 479, 280]}}, "conductivity_over_relaxation_time_1e18_per_ohm_m_s": {"300 K": [0.0013, 0.013, 0.13, 1.2], "600 K": [0.00096, 0.0095, 0.095, 0.92], "900 K": [0.00077, 0.0077, 0.077, 0.74]}, "conductivity_over_relaxation_time_by_axis_1e18_per_ohm_m_s": {"a": {"300 K": [0.0014, 0.014, 0.14, 1.3], "600 K": [0.0011, 0.011, 0.11, 1.0], "900 K": [0.00085, 0.0085, 0.085, 0.82]}, "c": {"300 K": [0.0011, 0.011, 0.11, 0.98], "600 K": [0.00075, 0.0075, 0.075, 0.71], "900 K": [0.0006, 0.006, 0.06, 0.58]}}, "fermi_level_below_the_valence_band_top_eV": {"300 K": [-0.2, -0.14, -0.08, -0.02], "600 K": [-0.44, -0.32, -0.2, -0.08], "900 K": [-0.69, -0.51, -0.33, -0.14]}, "conductivity_mass_in_electron_masses": {"300 K": [21, 21, 22, 23], "600 K": [30, 30, 30, 31], "900 K": [37, 37, 37, 38]}, "seebeck_mass_in_electron_masses": {"300 K": [11, 11, 11, 11], "600 K": [8.2, 8.2, 8.1, 7.8], "900 K": [6.3, 6.3, 6.3, 6.1]}, "highest_power_factor_over_relaxation_time_1e10_W_per_m_K2_s": {"300 K": 5.6, "600 K": 6.1, "900 K": 5.7}, "doping_at_that_power_factor_per_cm3": {"300 K": 1e+21, "600 K": 1e+21, "900 K": 1e+21}, "seebeck_coefficient_at_that_power_factor_microvolt_per_K": {"300 K": 215, "600 K": 258, "900 K": 277}, "gap_of_these_bands_eV": 6.53}, "ground_state": {"method": "r²SCAN", "program": "dft", "energy_above_hull_meV_per_atom": 0, "magnetic_order": "none"}, "notes_on_the_results": {"notes": ["The holes are so heavy that they may hop rather than move in bands, which the calculation assumes.", "The bands are r²SCAN's, corrected by a fit to HSE06's own levels at 36 k-points. Near the edges the fit misses a point that is left out of it by about 2 meV, on average.", "The bands have a gap of 6.53 eV, against a gap of 5.42 eV in r²SCAN with spin–orbit coupling.", "Within 0.3 eV of their top, the valence bands have maxima at the zone-boundary point k = (0.5, 0, 0.5) (3 valleys), at a point near the zone-boundary point k = (1, 0, 0) (2 valleys, 0.03 eV lower), at the zone-boundary point k = (0, 1, 0.5) (one valley, shared by 2 bands, 0.12 eV lower) and at a point near k = (0, 0, 0.75) (2 valleys, 0.28 eV lower). Here k is in the reciprocal axes of the conventional cell. Valleys with a barrier of under 15 meV between them count as one.", "The highest power factor is sought among the dopings of 10¹⁷ to 10²¹ per cm³ that give the coefficient the carriers' own sign, and leave the Fermi level within 0.5 eV of the gap. At 300, 600 and 900 K it is still rising at one of those limits."]}, "run_times": {"this_property": ["r²SCAN+SOC single point with band energies, 5 runs (32 atoms, 3×3×3 k-mesh): from 16 s (bands at 6 k-points) to 46 s (bands at 39 k-points) on 16 vCPUs (AMD EPYC), summing to 2.8 min.", "Gaussian-process model of a hybrid's correction to the bands, 3 runs: 1 to 2 s each on 4 vCPUs (AMD EPYC), summing to 5 s.", "HSE06+SOC single point with band energies, 5 runs (32 atoms, 3×3×3 k-mesh, bands at 6 k-points, light settings): 3.8 to 4.4 min each on 16 vCPUs (AMD EPYC), summing to 21 min.", "BoltzTraP2, band interpolation and Boltzmann transport (32 atoms, 20 bands, 88 irreducible k-points): 5 s on 4 vCPUs (AMD EPYC).", "BoltzTraP2, band interpolation and search for valleys (32 atoms, 20 bands, 88 irreducible k-points): 3 s on 4 vCPUs (AMD EPYC).", "Together these used 6.3 vCPU-hours."]}}